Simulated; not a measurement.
{"formula": "KGeON", "space_group": "Pca2_1", "property": "Seebeck coefficient against doping and temperature", "of": {"carriers": "electrons"}, "method": {"name": "Boltzmann equation at a constant relaxation time, on r²SCAN's bands with spin–orbit coupling", "program": "The DFT code and BoltzTraP2 26.3.1", "known_error": "In our only tests with gaps over 1 eV in r²SCAN, on three oxides and TiCoSb, whose gaps reach 2.2 eV, it fell short of all 14 measured coefficients, typically by a third. Our checks add no k-points between the lines that a note describes, so a value can occasionally be off by several times what they show, above all where many bands cross near an edge, as in a supercell."}, "notes": ["Each mass is that of one parabolic band with as many electrons and the same conductivity or Seebeck coefficient.", "The values without an axis are for grains of all orientations side by side.", "While one sign of carrier conducts, the coefficient depends on how the relaxation time changes with energy, and not on its length. The second set of values has scattering in proportion to the density of states, which in doped crystals missed measurements by more, nearly always falling short, and sometimes had the wrong sign.", "The highest power factor is sought among the dopings of 10¹⁷ to 10²¹ per cm³ that give the coefficient the carriers' own sign, and leave the Fermi level within 0.5 eV of the gap.", "Doping only moves the Fermi level in the static crystal's bands, which is crude at 10²¹ per cm³. Phonon drag and polarons are left out, and whether the crystal can be so doped or so heated isn't calculated.", "The remaining notes are on the crystal's structure and ground state.", "The gap in r²SCAN is typically 20 to 30% too narrow, by our tests."], "caution": "Some of these results are doubtful; see the notes after them.", "values": {"net_doping_per_cm3": [1e+18, 1e+19, 1e+20, 1e+21], "seebeck_coefficient_microvolt_per_K": {"300 K": [-366, -179, -53, null], "600 K": [-456, -262, -100, null], "900 K": [-511, -315, -139, null]}, "seebeck_coefficient_with_scattering_by_density_of_states_microvolt_per_K": {"300 K": [-320, -139, -30, null], "600 K": [-407, -215, -62, null], "900 K": [-458, -263, -92, null]}, "seebeck_coefficient_by_axis_microvolt_per_K": {"a": {"300 K": [-366, -180, -53, null], "600 K": [-458, -264, -102, null], "900 K": [-513, -317, -142, null]}, "b": {"300 K": [-365, -178, -51, null], "600 K": [-454, -259, -95, null], "900 K": [-504, -308, -128, null]}, "c": {"300 K": [-366, -179, -53, null], "600 K": [-457, -263, -101, null], "900 K": [-513, -317, -142, null]}}, "conductivity_over_relaxation_time_1e18_per_ohm_m_s": {"300 K": [0.076, 0.75, 7.0, null], "600 K": [0.073, 0.73, 6.8, null], "900 K": [0.07, 0.7, 6.6, null]}, "conductivity_over_relaxation_time_by_axis_1e18_per_ohm_m_s": {"a": {"300 K": [0.079, 0.79, 7.3, null], "600 K": [0.077, 0.76, 7.2, null], "900 K": [0.074, 0.74, 7.0, null]}, "b": {"300 K": [0.055, 0.54, 4.9, null], "600 K": [0.052, 0.52, 4.7, null], "900 K": [0.049, 0.49, 4.4, null]}, "c": {"300 K": [0.094, 0.93, 8.6, null], "600 K": [0.091, 0.9, 8.5, null], "900 K": [0.087, 0.87, 8.3, null]}}, "fermi_level_above_the_conduction_band_bottom_eV": {"300 K": [-0.04, 0.03, 0.2, null], "600 K": [-0.14, -0.02, 0.19, null], "900 K": [-0.27, -0.08, 0.17, null]}, "conductivity_mass_in_electron_masses": {"300 K": [0.37, 0.37, 0.41, null], "600 K": [0.39, 0.39, 0.41, null], "900 K": [0.4, 0.4, 0.43, null]}, "seebeck_mass_in_electron_masses": {"300 K": [0.37, 0.37, 0.38, null], "600 K": [0.38, 0.38, 0.39, null], "900 K": [0.38, 0.38, 0.39, null]}, "highest_power_factor_over_relaxation_time_1e10_W_per_m_K2_s": {"300 K": 2.6, "600 K": 7.1, "900 K": 13}, "doping_at_that_power_factor_per_cm3": {"300 K": 2e+19, "600 K": 6e+19, "900 K": 1e+20}, "seebeck_coefficient_at_that_power_factor_microvolt_per_K": {"300 K": -131, "600 K": -134, "900 K": -136}, "gap_of_these_bands_eV": 3.48}, "structure": {"cell": {"a": 5.744, "b": 8.073, "c": 5.23}, "sites": [["K", "4a", 0.0461, 0.1372, 0], ["Ge", "4a", 0.091, 0.5949, 0.0302], ["O", "4a", 0.0295, 0.8044, 0.9964], ["N", "4a", 0.127, 0.5413, 0.3748]], "relaxed_in": "r²SCAN", "starting_structure": "a calculated one from the Materials Project"}, "ground_state": {"method": "r²SCAN", "program": "dft", "energy_above_hull_meV_per_atom": 0, "magnetic_order": "none"}, "notes_on_the_results": {"notes": ["The bands have a gap of 3.48 eV, against a gap of 3.48 eV without spin–orbit coupling.", "Within 0.3 eV of their bottom, the conduction bands have minima at Γ (one valley).", "The sums count the calculated bands' states within 1.2 eV of the band edges, with BoltzTraP2's limit on the Fermi function's argument (fd._FD_XMAX) set to 60. For the second set, our script finds the mean squared velocity at each energy in bins of 0.005 meV, on up to eight randomly shifted k-meshes.", "BoltzTraP2 interpolated the bands from 337 k-points that symmetry leaves distinct, and misses further points near the edges by about 1 meV. The crystal's lattice planes lie up to 8.1 Å apart, so each k-point near a band edge was put on a line of 12 across the zone, at right angles to those planes. As a check, the sums were repeated with lines of half as many, and with a Fourier series that is smoother from one line to the next, each time with other random shifts. That changes the given tables of Seebeck coefficients and conductivities by 1% or less, with a coefficient's size taken as at least 86 μV/K and at most 500.", "A null Seebeck coefficient at one doping is where the Fermi level would lie over 0.5 eV beyond the gap, which wasn't calculated."]}, "run_times": {"this_property": ["r²SCAN+SOC single point with band energies, 3 runs (16 atoms, 36 k-points): from 16 s (bands at 29 k-points) to 28 s (bands at 60 k-points) on 16 vCPUs (AMD EPYC), summing to 68 s.", "r²SCAN+SOC single point with band energies (16 atoms, 36 k-points, bands at 232 k-points): 2.3 min on 16 vCPUs (Intel Xeon).", "BoltzTraP2, band interpolation and Boltzmann transport, 3 runs (16 atoms, 22 bands): from 21 s to 28 s (both of those: 337 irreducible k-points) on 4 vCPUs (AMD EPYC), summing to 73 s.", "BoltzTraP2, band interpolation and search for valleys (16 atoms, 22 bands, 111 irreducible k-points): 2 s on 4 vCPUs (AMD EPYC).", "Together these used 60 vCPU-minutes."]}}